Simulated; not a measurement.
{"formula": "CsAgS", "space_group": "Cmcm", "property": "orbital make-up of the electronic states", "method": {"name": "r²SCAN+rVV10, with Löwdin's projections of the states", "program": "our DFT code", "known_error": "In our tests on 61 crystals, our DFT code and VASP agreed within 0.05 eV on a centre and 1 point on a share nine times in ten, but another choice of orbitals often changes a share by 10 to 60% of itself, and typically moves a centre by 0.1 eV, or by 0.3 for an early metal's d and 0.7 for a metal's p."}, "notes": ["Our DFT code projects the states on free atoms' orbitals, made orthogonal by Löwdin's method, and our own script averages over energy, so counts and shares are approximate.", "A shell's centre is the mean energy of the middle 80% of its filled states, over all its element's atoms, and its marks are the means around their 10% and 90% points. Its count includes its share of the bonds, so a formally empty shell has one too.", "Energies are from the valence-band top, and states are counted down to −12 eV, or −17 for Cs 5p and S 3p. A shell may have gaps between its marks, so its centre is a mean and needn't be a level. Weight in a distant band can pull a mark far out, and the centre too.", "The shares of the highest filled and the lowest empty state are means over any states that are degenerate with them. Those within 0.3 eV can differ, since a flatter band nearby can outweigh that state.", "The empty d shell of Cs isn't projected on, so the other atoms' shares take in part of that weight.", "These states are calculated without spin–orbit coupling, which would split Cs 5p.", "The remaining notes are on the crystal's structure and ground state.", "r²SCAN+rVV10 puts Cu's and Ag's filled d levels too high, so such a compound's gap is typically 0.6 to 1.1 eV too narrow, and can close."], "caution": "Some of these results are doubtful; see the notes after them.", "structure": {"cell": {"a": 6.958, "b": 8.646, "c": 6.395}, "sites": [["Cs", "4c", 0, 0.376, 0.25], ["Ag", "4a", 0, 0, 0], ["S", "4c", 0, 0.7987, 0.25]], "relaxed_in": "r²SCAN+rVV10", "starting_structure": "a calculated one from the Open Quantum Materials Database"}, "values": {"filled_shells": {"Cs 5p": {"electrons_per_atom": 6.0, "centre_eV": -8.33, "lower_mark_eV": -8.8, "upper_mark_eV": -7.9}, "Ag 4d": {"electrons_per_atom": 9.7, "centre_eV": -3.66, "lower_mark_eV": -4.6, "upper_mark_eV": -2.4}, "S 3p": {"electrons_per_atom": 5.1, "centre_eV": -1.78, "lower_mark_eV": -4.6, "upper_mark_eV": -0.5}}, "shares_within_0.3_eV_of_the_valence_band_top_percent": {"S 3p": 82, "Ag 4d": 15, "the rest": 4}, "shares_within_0.3_eV_of_the_conduction_band_bottom_percent": {"S 3p": 7, "Ag 4d": 3, "the rest": 90}, "shares_of_the_highest_filled_state_percent": {"S 3p": 84, "Ag 4d": 14, "the rest": 2}, "shares_of_the_lowest_empty_state_percent": {"S 3p": 6, "Ag 4d": 5, "the rest": 90}}, "ground_state": {"method": "r²SCAN+rVV10", "program": "our DFT code", "energy_above_hull_meV_per_atom": 0, "magnetic_order": "none"}, "notes_on_the_results": {"notes": ["The highest energy at which Cs 5p holds most of the states is −7.90 eV, and the next band begins 2.85 eV above that.", "The rest of the states lies in shells that aren't named, such as most elements' outer s, or in no orbital, as between the atoms. At the conduction-band bottom it is so large that the named shells are a poor description. Most metals' empty p shells aren't projected on, so their neighbours' counts and shares take in part of that weight.", "The remaining notes are on the crystal's structure and ground state.", "An estimate puts this formula's other structure higher. It rests on a stored DFT result in our DFT code's r²SCAN, shifted by a fit to the scale of our DFT code's r²SCAN+rVV10. Only the shift depends on a structure that a learned potential relaxed."]}, "run_times": {"this_property": ["Our DFT code, r²SCAN+rVV10 single point with density of states (6 atoms, 100 k-points, 900-point k-mesh for the density of states): 16 s on 16 vCPUs (Intel Xeon)."]}}